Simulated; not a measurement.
{"formula": "Sr2AuScO6", "space_group": "Fm-3m", "property": "refractive index and optical absorption", "method": {"name": "r²SCAN by independent particles, moved to HSE06's gap, without excitons, local fields, phonons or spin–orbit coupling", "program": "dft", "known_error": "In our tests on 54 crystals with direct gaps over 1.2 eV, it missed the refractive index measured below the gap by 3% on average, while Abbe numbers were about a quarter too high, and absorption near the edge was often only half the measured."}, "notes": ["If p, d or f levels of Au form a band edge, spin–orbit coupling mixes them, which can brighten a weak or forbidden transition, though not one that parity forbids.", "If this gap lies between the filled and the empty d levels of Au, excitations within that shell can absorb light far below it.", "The onsets share the error of HSE06's gap. In our one test on a compound with trivalent Cu, Ag or Au, the mixed-valent AgO, HSE06's gap was a few tenths of an eV narrower than the measured one, though it often overstates other metals' gaps between d levels.", "The remaining notes are on the crystal's structure and ground state.", "In our tests on compounds of Rh, Ir, Pd, Pt or Au with oxygen or a halogen, the gap in r²SCAN was typically 30 to 50% narrower than HSE06's, which may itself be too wide."], "caution": "Some of these results are doubtful; see the notes after them.", "structure": {"cell": {"a": 8.029}, "sites": [["Sr", "8c", 0.25, 0.25, 0.25], ["Au", "4a", 0, 0, 0], ["Sc", "4b", 0.5, 0.5, 0.5], ["O", "24e", 0.2453, 0, 0]], "relaxed_in": "r²SCAN", "starting_structure": "a calculated one from the Alexandria database"}, "values": {"refractive_index_at_long_wavelengths": 2.23, "electronic_permittivity": 4.97, "refractive_index_at_589_nm": 2.33, "abbe_number": 16, "onset_of_direct_absorption_at_1_per_μm_eV": 3.42, "onset_above_band_gap_eV": 0.14, "onset_of_direct_absorption_at_10_per_μm_eV": 3.83, "direct_absorption_at_589_nm_per_μm": 0, "efficiency_of_an_ideal_solar_cell_0.5_μm_thick_by_direct_absorption_percent": 1.7}, "ground_state": {"method": "r²SCAN", "program": "dft", "energy_above_hull_meV_per_atom": 36, "magnetic_order": "none"}, "notes_on_the_results": {"notes": ["Every transition is moved up by 1.28 eV, which makes the least direct gap 3.27 eV, as in HSE06. That is also its band gap.", "The transition across r²SCAN's least direct gap, at X, is forbidden or nearly so: its Kane energy 2|p|²/m is under 0.01 eV. The first transition at that point whose mean Kane energy is 1 eV or more lies 1.02 eV higher.", "Up to 10 eV, the mean ε₂, smoothed by 0.1 eV, has peaks of 7.8 at 4.3 eV, 5.4 at 5.7 eV, 7.1 at 6.6 eV and 6.4 at 7.8 eV.", "Spin–orbit coupling, which is left out, narrows the least direct gap by 0.07 eV, and may move the onsets by as much.", "In hindsight, the test on AgO probably shows no error of HSE06's."]}, "run_times": {"this_property": ["HSE06 single point (10 atoms, 4×4×4 k-mesh): 11 s on 16 vCPUs (Intel Xeon).", "r²SCAN single point with independent-particle optics (10 atoms, 5×5×5 k-mesh, 88 bands, k·p interpolation between the k-points): 41 s on 4 vCPUs (Intel Xeon).", "r²SCAN single point with independent-particle optics (10 atoms, 5×5×5 k-mesh, 1 k-point for the optics, 30 empty bands): 13 s on 4 vCPUs (Intel Xeon).", "Together these used 6.5 vCPU-minutes."]}}